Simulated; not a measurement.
{"series": "A molecule breaks one of a surface atom's bonds (the etchant: HF; the surface: Si₀.₅Ge₀.₅(100)-(2×1), with one H on each dimer atom; the site: 5; the bond: to *Ge (a back bond); the atom's end groups: F; the atom's bonds to the solid: 3)", "what_changes": "the proton's relay", "about": "These values are gathered from the members' own records, and the series may have further members that aren't given here. A pair of members is compared in the methods that have both. The methods disagree on it if two put it in opposite orders, each by more than any stated margin, and it's otherwise too close to tell if one is within that margin. Signs are counted likewise. A percentage is null where the mean size is within the margin. Agreement between methods doesn't show that they're right.", "quantities": [{"quantity": "the barrier from the lowest earlier minimum on the surface to the saddle, in eV", "methods_and_checks": [{"for": ["H₂O"], "about": "Plane-wave PAW DFT on slabs in VASP 6.6.1, with no zero-point terms. A learned potential proposed the structures, r²SCAN+rVV10 converged them, and any other method is a single point on those. Where 17 saddles from the same search were set against experiments, mostly for small molecules on silicon and metals, r²SCAN+rVV10's energy from the gas was off by 0.38 eV on average (70% of their mean size), and too low in 16. Against seven measured activation energies of eliminations from silanes, halodisilanes and germanes in the gas, r²SCAN+rVV10 with zero-point terms was off by 0.18 eV on average (8%), and missed our mark on the changes between like reactions (0.28 eV off, or about 100% of their mean size). On those molecules ωB97M-V (7%) and CCSD(T) (5%) met our marks. The highest step of one atom's removal didn't predict the measured activation energies of eight whole etches of Si and SiO₂, and missed our mark. Three of those, all by halogens or their atoms, had a stage for which no path to a stable product was found, and the other five were off by 0.8 eV on average (about 80%). These checks, and any counts of repeated searches, are from calculations in our DFT code, another code. The quickest 26 of 28 steps that were searched afresh in both codes had the same sort of outcome, though in one a search found only a part of the path. Their r²SCAN+rVV10 barriers and other energies differed by a mean 0.018 eV (under 2%), and by at most 0.05 eV but for two reaction energies (0.13 and 0.28 eV), whose searches probably found different products. The other 2 weren't compared. RPBE has no dispersion term, so can put a state that dispersion binds, as it does a large adsorbed molecule, far too high. The methods' agreement is therefore also counted without it."}, {"for": ["none"], "about": "Plane-wave PAW DFT on slabs in VASP 6.6.1, with no zero-point terms. A learned potential proposed the structures, r²SCAN+rVV10 converged them, and any other method is a single point on those. Where 17 saddles from the same search were set against experiments, mostly for small molecules on silicon and metals, r²SCAN+rVV10's energy from the gas was off by 0.38 eV on average (70% of their mean size), and too low in 16. Against seven measured activation energies of eliminations from silanes, halodisilanes and germanes in the gas, r²SCAN+rVV10 with zero-point terms was off by 0.18 eV on average (8%), and missed our mark on the changes between like reactions (0.28 eV off, or about 100% of their mean size). On those molecules ωB97M-V (7%) and CCSD(T) (5%) met our marks. The highest step of one atom's removal didn't predict the measured activation energies of eight whole etches of Si and SiO₂, and missed our mark. Three of those, all by halogens or their atoms, had a stage for which no path to a stable product was found, and the other five were off by 0.8 eV on average (about 80%). These checks, and any counts of repeated searches, are from calculations in our DFT code, another code. The quickest 26 of 28 steps that were searched afresh in both codes had the same sort of outcome, though in one a search found only a part of the path. Their r²SCAN+rVV10 barriers and other energies differed by a mean 0.018 eV (under 2%), and by at most 0.05 eV but for two reaction energies (0.13 and 0.28 eV), whose searches probably found different products. The other 2 weren't compared. RPBE has no dispersion term, so can put a state that dispersion binds, as it does a large adsorbed molecule, far too high. The methods' agreement is therefore also counted without it. A value “on a cluster” is a hybrid's on the slab, corrected to the named method on a cluster that is cut from it, and so isn't independent of that hybrid's."}], "members": [{"member": "H₂O", "note": "Its own record lists a doubt.", "r²SCAN+rVV10": 1.62, "HSE06-D3(BJ)": 1.85, "rev-vdW-DF2": 1.51, "RPBE": 1.81}, {"member": "none", "note": "Its own record lists a doubt.", "r²SCAN+rVV10": 1.75, "HSE06-D3(BJ)": 1.93, "rev-vdW-DF2": 1.69, "RPBE": 1.78, "ωB97M-V on a cluster": 1.99}], "agreement": {"margin": 0.03, "all methods but RPBE and ωB97M-V on a cluster": {"on_each_member's_sign": {"agree": 2, "disagree": 0}, "on_each_pair's_order": {"agree": 1, "disagree": 0}}, "all methods": {"on_each_member's_sign": {"agree": 2, "disagree": 0}, "on_each_pair's_order": {"agree": 0, "disagree": 0, "too_close_to_tell": 1}}, "HSE06-D3(BJ) against r²SCAN+rVV10": {"on_each_member's_sign": {"agree": 2, "disagree": 0}, "on_each_pair's_order": {"agree": 1, "disagree": 0}, "mean_difference": 0.205, "mean_absolute_difference_as_percent_of_the_mean_size": 12.2, "mean_absolute_difference_in_changes_between_members_as_percent_of_their_mean_size": 38.5}, "rev-vdW-DF2 against r²SCAN+rVV10": {"on_each_member's_sign": {"agree": 2, "disagree": 0}, "on_each_pair's_order": {"agree": 1, "disagree": 0}, "mean_difference": -0.085, "mean_absolute_difference_as_percent_of_the_mean_size": 5.0, "mean_absolute_difference_in_changes_between_members_as_percent_of_their_mean_size": 38.5}, "RPBE against r²SCAN+rVV10": {"on_each_member's_sign": {"agree": 2, "disagree": 0}, "on_each_pair's_order": {"agree": 0, "disagree": 0, "too_close_to_tell": 1}, "mean_difference": 0.11, "mean_absolute_difference_as_percent_of_the_mean_size": 6.5, "mean_absolute_difference_in_changes_between_members_as_percent_of_their_mean_size": 123.1}}}, {"quantity": "the largest rise on the whole way from the reactants to the products, any desorption included, in eV", "methods_and_checks": [{"for": ["H₂O"], "about": "Plane-wave PAW DFT on slabs in VASP 6.6.1, with no zero-point terms. A learned potential proposed the structures, r²SCAN+rVV10 converged them, and any other method is a single point on those. Where 17 saddles from the same search were set against experiments, mostly for small molecules on silicon and metals, r²SCAN+rVV10's energy from the gas was off by 0.38 eV on average (70% of their mean size), and too low in 16. Against seven measured activation energies of eliminations from silanes, halodisilanes and germanes in the gas, r²SCAN+rVV10 with zero-point terms was off by 0.18 eV on average (8%), and missed our mark on the changes between like reactions (0.28 eV off, or about 100% of their mean size). On those molecules ωB97M-V (7%) and CCSD(T) (5%) met our marks. The highest step of one atom's removal didn't predict the measured activation energies of eight whole etches of Si and SiO₂, and missed our mark. Three of those, all by halogens or their atoms, had a stage for which no path to a stable product was found, and the other five were off by 0.8 eV on average (about 80%). These checks, and any counts of repeated searches, are from calculations in our DFT code, another code. The quickest 26 of 28 steps that were searched afresh in both codes had the same sort of outcome, though in one a search found only a part of the path. Their r²SCAN+rVV10 barriers and other energies differed by a mean 0.018 eV (under 2%), and by at most 0.05 eV but for two reaction energies (0.13 and 0.28 eV), whose searches probably found different products. The other 2 weren't compared. RPBE has no dispersion term, so can put a state that dispersion binds, as it does a large adsorbed molecule, far too high. The methods' agreement is therefore also counted without it."}, {"for": ["none"], "about": "Plane-wave PAW DFT on slabs in VASP 6.6.1, with no zero-point terms. A learned potential proposed the structures, r²SCAN+rVV10 converged them, and any other method is a single point on those. Where 17 saddles from the same search were set against experiments, mostly for small molecules on silicon and metals, r²SCAN+rVV10's energy from the gas was off by 0.38 eV on average (70% of their mean size), and too low in 16. Against seven measured activation energies of eliminations from silanes, halodisilanes and germanes in the gas, r²SCAN+rVV10 with zero-point terms was off by 0.18 eV on average (8%), and missed our mark on the changes between like reactions (0.28 eV off, or about 100% of their mean size). On those molecules ωB97M-V (7%) and CCSD(T) (5%) met our marks. The highest step of one atom's removal didn't predict the measured activation energies of eight whole etches of Si and SiO₂, and missed our mark. Three of those, all by halogens or their atoms, had a stage for which no path to a stable product was found, and the other five were off by 0.8 eV on average (about 80%). These checks, and any counts of repeated searches, are from calculations in our DFT code, another code. The quickest 26 of 28 steps that were searched afresh in both codes had the same sort of outcome, though in one a search found only a part of the path. Their r²SCAN+rVV10 barriers and other energies differed by a mean 0.018 eV (under 2%), and by at most 0.05 eV but for two reaction energies (0.13 and 0.28 eV), whose searches probably found different products. The other 2 weren't compared. RPBE has no dispersion term, so can put a state that dispersion binds, as it does a large adsorbed molecule, far too high. The methods' agreement is therefore also counted without it. A value “on a cluster” is a hybrid's on the slab, corrected to the named method on a cluster that is cut from it, and so isn't independent of that hybrid's."}], "members": [{"member": "H₂O", "note": "Its own record lists a doubt.", "r²SCAN+rVV10": 1.62, "HSE06-D3(BJ)": 1.85, "rev-vdW-DF2": 1.51, "RPBE": 1.81}, {"member": "none", "note": "Its own record lists a doubt.", "r²SCAN+rVV10": 1.75, "HSE06-D3(BJ)": 1.93, "rev-vdW-DF2": 1.69, "RPBE": 1.78, "ωB97M-V on a cluster": 1.99}], "agreement": {"margin": 0.03, "all methods but RPBE and ωB97M-V on a cluster": {"on_each_member's_sign": {"agree": 2, "disagree": 0}, "on_each_pair's_order": {"agree": 1, "disagree": 0}}, "all methods": {"on_each_member's_sign": {"agree": 2, "disagree": 0}, "on_each_pair's_order": {"agree": 0, "disagree": 0, "too_close_to_tell": 1}}, "HSE06-D3(BJ) against r²SCAN+rVV10": {"on_each_member's_sign": {"agree": 2, "disagree": 0}, "on_each_pair's_order": {"agree": 1, "disagree": 0}, "mean_difference": 0.205, "mean_absolute_difference_as_percent_of_the_mean_size": 12.2, "mean_absolute_difference_in_changes_between_members_as_percent_of_their_mean_size": 38.5}, "rev-vdW-DF2 against r²SCAN+rVV10": {"on_each_member's_sign": {"agree": 2, "disagree": 0}, "on_each_pair's_order": {"agree": 1, "disagree": 0}, "mean_difference": -0.085, "mean_absolute_difference_as_percent_of_the_mean_size": 5.0, "mean_absolute_difference_in_changes_between_members_as_percent_of_their_mean_size": 38.5}, "RPBE against r²SCAN+rVV10": {"on_each_member's_sign": {"agree": 2, "disagree": 0}, "on_each_pair's_order": {"agree": 0, "disagree": 0, "too_close_to_tell": 1}, "mean_difference": 0.11, "mean_absolute_difference_as_percent_of_the_mean_size": 6.5, "mean_absolute_difference_in_changes_between_members_as_percent_of_their_mean_size": 123.1}}}, {"quantity": "the saddle's energy from the gas, in eV", "methods_and_checks": [{"for": ["H₂O"], "about": "Plane-wave PAW DFT on slabs in VASP 6.6.1, with no zero-point terms. A learned potential proposed the structures, r²SCAN+rVV10 converged them, and any other method is a single point on those. Where 17 saddles from the same search were set against experiments, mostly for small molecules on silicon and metals, r²SCAN+rVV10's energy from the gas was off by 0.38 eV on average (70% of their mean size), and too low in 16. Against seven measured activation energies of eliminations from silanes, halodisilanes and germanes in the gas, r²SCAN+rVV10 with zero-point terms was off by 0.18 eV on average (8%), and missed our mark on the changes between like reactions (0.28 eV off, or about 100% of their mean size). On those molecules ωB97M-V (7%) and CCSD(T) (5%) met our marks. The highest step of one atom's removal didn't predict the measured activation energies of eight whole etches of Si and SiO₂, and missed our mark. Three of those, all by halogens or their atoms, had a stage for which no path to a stable product was found, and the other five were off by 0.8 eV on average (about 80%). These checks, and any counts of repeated searches, are from calculations in our DFT code, another code. The quickest 26 of 28 steps that were searched afresh in both codes had the same sort of outcome, though in one a search found only a part of the path. Their r²SCAN+rVV10 barriers and other energies differed by a mean 0.018 eV (under 2%), and by at most 0.05 eV but for two reaction energies (0.13 and 0.28 eV), whose searches probably found different products. The other 2 weren't compared. RPBE has no dispersion term, so can put a state that dispersion binds, as it does a large adsorbed molecule, far too high. The methods' agreement is therefore also counted without it."}, {"for": ["none"], "about": "Plane-wave PAW DFT on slabs in VASP 6.6.1, with no zero-point terms. A learned potential proposed the structures, r²SCAN+rVV10 converged them, and any other method is a single point on those. Where 17 saddles from the same search were set against experiments, mostly for small molecules on silicon and metals, r²SCAN+rVV10's energy from the gas was off by 0.38 eV on average (70% of their mean size), and too low in 16. Against seven measured activation energies of eliminations from silanes, halodisilanes and germanes in the gas, r²SCAN+rVV10 with zero-point terms was off by 0.18 eV on average (8%), and missed our mark on the changes between like reactions (0.28 eV off, or about 100% of their mean size). On those molecules ωB97M-V (7%) and CCSD(T) (5%) met our marks. The highest step of one atom's removal didn't predict the measured activation energies of eight whole etches of Si and SiO₂, and missed our mark. Three of those, all by halogens or their atoms, had a stage for which no path to a stable product was found, and the other five were off by 0.8 eV on average (about 80%). These checks, and any counts of repeated searches, are from calculations in our DFT code, another code. The quickest 26 of 28 steps that were searched afresh in both codes had the same sort of outcome, though in one a search found only a part of the path. Their r²SCAN+rVV10 barriers and other energies differed by a mean 0.018 eV (under 2%), and by at most 0.05 eV but for two reaction energies (0.13 and 0.28 eV), whose searches probably found different products. The other 2 weren't compared. RPBE has no dispersion term, so can put a state that dispersion binds, as it does a large adsorbed molecule, far too high. The methods' agreement is therefore also counted without it. A value “on a cluster” is a hybrid's on the slab, corrected to the named method on a cluster that is cut from it, and so isn't independent of that hybrid's."}], "members": [{"member": "H₂O", "note": "Its own record lists a doubt.", "r²SCAN+rVV10": 0.54, "HSE06-D3(BJ)": 0.88, "rev-vdW-DF2": 0.5, "RPBE": 1.37}, {"member": "none", "note": "Its own record lists a doubt.", "r²SCAN+rVV10": 1.2, "HSE06-D3(BJ)": 1.45, "rev-vdW-DF2": 1.19, "RPBE": 1.58, "ωB97M-V on a cluster": 1.48}], "agreement": {"margin": 0.03, "all methods but RPBE and ωB97M-V on a cluster": {"on_each_member's_sign": {"agree": 2, "disagree": 0}, "on_each_pair's_order": {"agree": 1, "disagree": 0}}, "all methods": {"on_each_member's_sign": {"agree": 2, "disagree": 0}, "on_each_pair's_order": {"agree": 1, "disagree": 0}}, "HSE06-D3(BJ) against r²SCAN+rVV10": {"on_each_member's_sign": {"agree": 2, "disagree": 0}, "on_each_pair's_order": {"agree": 1, "disagree": 0}, "mean_difference": 0.295, "mean_absolute_difference_as_percent_of_the_mean_size": 33.9, "mean_absolute_difference_in_changes_between_members_as_percent_of_their_mean_size": 13.6}, "rev-vdW-DF2 against r²SCAN+rVV10": {"on_each_member's_sign": {"agree": 2, "disagree": 0}, "on_each_pair's_order": {"agree": 1, "disagree": 0}, "mean_difference": -0.025, "mean_absolute_difference_as_percent_of_the_mean_size": 2.9, "mean_absolute_difference_in_changes_between_members_as_percent_of_their_mean_size": 4.5}, "RPBE against r²SCAN+rVV10": {"on_each_member's_sign": {"agree": 2, "disagree": 0}, "on_each_pair's_order": {"agree": 1, "disagree": 0}, "mean_difference": 0.605, "mean_absolute_difference_as_percent_of_the_mean_size": 69.5, "mean_absolute_difference_in_changes_between_members_as_percent_of_their_mean_size": 68.2}}}, {"quantity": "the adsorption energy, in eV", "methods_and_checks": [{"for": ["H₂O"], "about": "Plane-wave PAW DFT on slabs in VASP 6.6.1, with no zero-point terms. A learned potential proposed the structures, r²SCAN+rVV10 converged them, and any other method is a single point on those. Where 17 saddles from the same search were set against experiments, mostly for small molecules on silicon and metals, r²SCAN+rVV10's energy from the gas was off by 0.38 eV on average (70% of their mean size), and too low in 16. Against seven measured activation energies of eliminations from silanes, halodisilanes and germanes in the gas, r²SCAN+rVV10 with zero-point terms was off by 0.18 eV on average (8%), and missed our mark on the changes between like reactions (0.28 eV off, or about 100% of their mean size). On those molecules ωB97M-V (7%) and CCSD(T) (5%) met our marks. The highest step of one atom's removal didn't predict the measured activation energies of eight whole etches of Si and SiO₂, and missed our mark. Three of those, all by halogens or their atoms, had a stage for which no path to a stable product was found, and the other five were off by 0.8 eV on average (about 80%). These checks, and any counts of repeated searches, are from calculations in our DFT code, another code. The quickest 26 of 28 steps that were searched afresh in both codes had the same sort of outcome, though in one a search found only a part of the path. Their r²SCAN+rVV10 barriers and other energies differed by a mean 0.018 eV (under 2%), and by at most 0.05 eV but for two reaction energies (0.13 and 0.28 eV), whose searches probably found different products. The other 2 weren't compared. RPBE has no dispersion term, so can put a state that dispersion binds, as it does a large adsorbed molecule, far too high. The methods' agreement is therefore also counted without it."}, {"for": ["none"], "about": "Plane-wave PAW DFT on slabs in VASP 6.6.1, with no zero-point terms. A learned potential proposed the structures, r²SCAN+rVV10 converged them, and any other method is a single point on those. Where 17 saddles from the same search were set against experiments, mostly for small molecules on silicon and metals, r²SCAN+rVV10's energy from the gas was off by 0.38 eV on average (70% of their mean size), and too low in 16. Against seven measured activation energies of eliminations from silanes, halodisilanes and germanes in the gas, r²SCAN+rVV10 with zero-point terms was off by 0.18 eV on average (8%), and missed our mark on the changes between like reactions (0.28 eV off, or about 100% of their mean size). On those molecules ωB97M-V (7%) and CCSD(T) (5%) met our marks. The highest step of one atom's removal didn't predict the measured activation energies of eight whole etches of Si and SiO₂, and missed our mark. Three of those, all by halogens or their atoms, had a stage for which no path to a stable product was found, and the other five were off by 0.8 eV on average (about 80%). These checks, and any counts of repeated searches, are from calculations in our DFT code, another code. The quickest 26 of 28 steps that were searched afresh in both codes had the same sort of outcome, though in one a search found only a part of the path. Their r²SCAN+rVV10 barriers and other energies differed by a mean 0.018 eV (under 2%), and by at most 0.05 eV but for two reaction energies (0.13 and 0.28 eV), whose searches probably found different products. The other 2 weren't compared. RPBE has no dispersion term, so can put a state that dispersion binds, as it does a large adsorbed molecule, far too high. The methods' agreement is therefore also counted without it. A value “on a cluster” is a hybrid's on the slab, corrected to the named method on a cluster that is cut from it, and so isn't independent of that hybrid's."}], "members": [{"member": "H₂O", "note": "Its own record lists a doubt.", "r²SCAN+rVV10": -1.08, "HSE06-D3(BJ)": -0.96, "rev-vdW-DF2": -1.0, "RPBE": -0.44}, {"member": "none", "note": "Its own record lists a doubt.", "r²SCAN+rVV10": -0.56, "HSE06-D3(BJ)": -0.48, "rev-vdW-DF2": -0.51, "RPBE": -0.21, "ωB97M-V on a cluster": -0.51}], "agreement": {"margin": 0.03, "all methods but RPBE and ωB97M-V on a cluster": {"on_each_member's_sign": {"agree": 2, "disagree": 0}, "on_each_pair's_order": {"agree": 1, "disagree": 0}}, "all methods": {"on_each_member's_sign": {"agree": 2, "disagree": 0}, "on_each_pair's_order": {"agree": 1, "disagree": 0}}, "HSE06-D3(BJ) against r²SCAN+rVV10": {"on_each_member's_sign": {"agree": 2, "disagree": 0}, "on_each_pair's_order": {"agree": 1, "disagree": 0}, "mean_difference": 0.1, "mean_absolute_difference_as_percent_of_the_mean_size": 12.2, "mean_absolute_difference_in_changes_between_members_as_percent_of_their_mean_size": 7.7}, "rev-vdW-DF2 against r²SCAN+rVV10": {"on_each_member's_sign": {"agree": 2, "disagree": 0}, "on_each_pair's_order": {"agree": 1, "disagree": 0}, "mean_difference": 0.065, "mean_absolute_difference_as_percent_of_the_mean_size": 7.9, "mean_absolute_difference_in_changes_between_members_as_percent_of_their_mean_size": 5.8}, "RPBE against r²SCAN+rVV10": {"on_each_member's_sign": {"agree": 2, "disagree": 0}, "on_each_pair's_order": {"agree": 1, "disagree": 0}, "mean_difference": 0.495, "mean_absolute_difference_as_percent_of_the_mean_size": 60.4, "mean_absolute_difference_in_changes_between_members_as_percent_of_their_mean_size": 55.8}}}, {"quantity": "the reaction energy, in eV", "methods_and_checks": [{"for": ["H₂O"], "about": "Plane-wave PAW DFT on slabs in VASP 6.6.1, with no zero-point terms. A learned potential proposed the structures, r²SCAN+rVV10 converged them, and any other method is a single point on those. Where 17 saddles from the same search were set against experiments, mostly for small molecules on silicon and metals, r²SCAN+rVV10's energy from the gas was off by 0.38 eV on average (70% of their mean size), and too low in 16. Against seven measured activation energies of eliminations from silanes, halodisilanes and germanes in the gas, r²SCAN+rVV10 with zero-point terms was off by 0.18 eV on average (8%), and missed our mark on the changes between like reactions (0.28 eV off, or about 100% of their mean size). On those molecules ωB97M-V (7%) and CCSD(T) (5%) met our marks. The highest step of one atom's removal didn't predict the measured activation energies of eight whole etches of Si and SiO₂, and missed our mark. Three of those, all by halogens or their atoms, had a stage for which no path to a stable product was found, and the other five were off by 0.8 eV on average (about 80%). These checks, and any counts of repeated searches, are from calculations in our DFT code, another code. The quickest 26 of 28 steps that were searched afresh in both codes had the same sort of outcome, though in one a search found only a part of the path. Their r²SCAN+rVV10 barriers and other energies differed by a mean 0.018 eV (under 2%), and by at most 0.05 eV but for two reaction energies (0.13 and 0.28 eV), whose searches probably found different products. The other 2 weren't compared. RPBE has no dispersion term, so can put a state that dispersion binds, as it does a large adsorbed molecule, far too high. The methods' agreement is therefore also counted without it. A relay comes back unchanged, so it can't change this energy. Any differences here only show which forms of the surface and the product each case's search found."}, {"for": ["none"], "about": "Plane-wave PAW DFT on slabs in VASP 6.6.1, with no zero-point terms. A learned potential proposed the structures, r²SCAN+rVV10 converged them, and any other method is a single point on those. Where 17 saddles from the same search were set against experiments, mostly for small molecules on silicon and metals, r²SCAN+rVV10's energy from the gas was off by 0.38 eV on average (70% of their mean size), and too low in 16. Against seven measured activation energies of eliminations from silanes, halodisilanes and germanes in the gas, r²SCAN+rVV10 with zero-point terms was off by 0.18 eV on average (8%), and missed our mark on the changes between like reactions (0.28 eV off, or about 100% of their mean size). On those molecules ωB97M-V (7%) and CCSD(T) (5%) met our marks. The highest step of one atom's removal didn't predict the measured activation energies of eight whole etches of Si and SiO₂, and missed our mark. Three of those, all by halogens or their atoms, had a stage for which no path to a stable product was found, and the other five were off by 0.8 eV on average (about 80%). These checks, and any counts of repeated searches, are from calculations in our DFT code, another code. The quickest 26 of 28 steps that were searched afresh in both codes had the same sort of outcome, though in one a search found only a part of the path. Their r²SCAN+rVV10 barriers and other energies differed by a mean 0.018 eV (under 2%), and by at most 0.05 eV but for two reaction energies (0.13 and 0.28 eV), whose searches probably found different products. The other 2 weren't compared. RPBE has no dispersion term, so can put a state that dispersion binds, as it does a large adsorbed molecule, far too high. The methods' agreement is therefore also counted without it. A value “on a cluster” is a hybrid's on the slab, corrected to the named method on a cluster that is cut from it, and so isn't independent of that hybrid's. A relay comes back unchanged, so it can't change this energy. Any differences here only show which forms of the surface and the product each case's search found."}], "members": [{"member": "H₂O", "note": "Its own record lists a doubt.", "r²SCAN+rVV10": 0.1, "HSE06-D3(BJ)": 0.31, "rev-vdW-DF2": 0.19, "RPBE": 0.56}, {"member": "none", "note": "Its own record lists a doubt.", "r²SCAN+rVV10": 0.09, "HSE06-D3(BJ)": 0.31, "rev-vdW-DF2": 0.19, "RPBE": 0.56, "ωB97M-V on a cluster": 0.19}], "agreement": {"margin": 0.03, "all methods but RPBE and ωB97M-V on a cluster": {"on_each_member's_sign": {"agree": 2, "disagree": 0}, "on_each_pair's_order": {"agree": 0, "disagree": 0, "too_close_to_tell": 1}}, "all methods": {"on_each_member's_sign": {"agree": 2, "disagree": 0}, "on_each_pair's_order": {"agree": 0, "disagree": 0, "too_close_to_tell": 1}}, "HSE06-D3(BJ) against r²SCAN+rVV10": {"on_each_member's_sign": {"agree": 2, "disagree": 0}, "on_each_pair's_order": {"agree": 0, "disagree": 0, "too_close_to_tell": 1}, "mean_difference": 0.215, "mean_absolute_difference_as_percent_of_the_mean_size": 226.3, "mean_absolute_difference_in_changes_between_members_as_percent_of_their_mean_size": null}, "rev-vdW-DF2 against r²SCAN+rVV10": {"on_each_member's_sign": {"agree": 2, "disagree": 0}, "on_each_pair's_order": {"agree": 0, "disagree": 0, "too_close_to_tell": 1}, "mean_difference": 0.095, "mean_absolute_difference_as_percent_of_the_mean_size": 100.0, "mean_absolute_difference_in_changes_between_members_as_percent_of_their_mean_size": null}, "RPBE against r²SCAN+rVV10": {"on_each_member's_sign": {"agree": 2, "disagree": 0}, "on_each_pair's_order": {"agree": 0, "disagree": 0, "too_close_to_tell": 1}, "mean_difference": 0.465, "mean_absolute_difference_as_percent_of_the_mean_size": 489.5, "mean_absolute_difference_in_changes_between_members_as_percent_of_their_mean_size": null}}}]}